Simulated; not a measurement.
{"subject": "Segregation of Ru in place of Al to the Σ3 (112)[1-10] symmetric tilt boundary of IrAl (CsCl type)", "series": ["Guests in place of Al at the Σ3 (112)[1-10] symmetric tilt boundary of IrAl (CsCl type), in which the guest changes", "Ru in place of Al at the grain boundaries of IrAl (CsCl type), in which the boundary changes"], "method": "Plane-wave PAW r²SCAN, at a cutoff of 570 eV, with no spin–orbit coupling, zero-point energy or entropy. The periodic cell has 160 sites and one guest for every 0.88 nm² of the boundary, 9.9 Å from its images. Its size is fixed, and its second boundary, whose atoms are held, is 12.4 Å away. The learned potential PET-MAD proposed forms at the boundary from 30 starts. r²SCAN relaxed 4 of those forms, mostly the likeliest to be lowest. The perfect crystal, in a cell of 128 sites, was searched likewise. Throughout, the perfect crystal included, the guest replaces one Al atom. It may prefer another sort of site, which isn't compared here. A guest beside a vacancy wasn't tried, and a large one may lie lower there. Relaxations ran to 0.015 eV/Å, looser than the program's default, on 4 k-points with a Gaussian smearing of 0.25 eV. Each energy is a single point on 27 k-points, at a smearing of 0.15 eV, with a search for lower electronic states, extrapolated to no smearing. In those the program solves a few k-points and interpolates to the rest, which isn't its default, and the search's trials take a coarser mesh. The other cells' meshes are about as dense. The other methods are such single points on r²SCAN's lowest structures, scaled to their own volume of IrAl: PBEsol (360 eV, lengths × 0.9984) and RPBE (360 eV, lengths × 1.0128). Neighbours are an element's atoms up to 1.25 times as far as its nearest. A segregation energy is a form's energy less that of the guest's lowest form in the perfect crystal, so a negative one means that the boundary binds it. Whether the guest would dissolve or precipitate isn't tested.", "known_errors": "In our tests on 6 cases in conducting compounds, twice the area moved the lowest segregation energy by 0.03 eV on average (3% of the mean size, and at most 0.05 eV), and the change in the work of separation by 0.02 eV on average (2% of the mean size, and at most 0.03 eV). Harder searches on other potentials found a form over 0.05 eV lower, in the bulk or at the boundary, in 1 of 20 random cases, and on the faces in 1 of 20. The wider cells were of NiAl, RuAl and TiN, the searches were in those, ZrN and TaN, and neither had a silicide or an antisite. Perfect IrAl is barely stable against vacancies, and in r²SCAN slightly unstable. ", "lab_check": "Too few measurements could be compared to pass or fail our segregation energies in conducting compounds. Against the only one, a loosely measured free energy in NiAl, r²SCAN bound the guest too strongly, by 438% of the measured size.", "clean_boundary": {"method": "r²SCAN", "crystal": "CsCl type", "sigma": 3, "disorientation_deg": 60.0, "energy_J_m2": 0.603, "excess_volume_A": 0.17, "work_of_separation_J_m2": 4.16, "roomiest_hole_radius_A": 1.9, "roomiest_hole_radius_in_the_bulk_A": 1.67, "repeat_in_coincidence_cells": 1, "found_by": "A search of 1,282 trials on interatomic potentials, ranked by the learned PET-MAD, varied the grains' slide, the boundary's number of atoms and its repeat, at the crystal's composition. r²SCAN relaxed the lowest candidates, and this is the lowest of those that ended soundly, or the simplest that ties with it."}, "in_the_perfect_crystal": [{"form": "in place of Al", "r²SCAN": {"site_without_the_guest": {"neighbours": "8 Ir at a mean 2.59 Å and 6 Al at a mean 2.99 Å", "Voronoi_volume_A3": 13.4}, "guest_to_neighbours_A": {"Ir": [2.65, 2.65, 2.65, 2.65, 2.65, 2.65, 2.65, 2.65], "Al": [2.95, 2.95, 2.95, 2.95, 2.95, 2.95]}, "guest_Voronoi_volume_A3": 13.9, "largest_move_of_the_host_A": 0.06, "guest_Bader_charge_e": 0.0, "guest_Hirshfeld_moment_muB": 0.0}, "PBEsol": {"guest_Hirshfeld_moment_muB": 0.0}, "RPBE": {"guest_Hirshfeld_moment_muB": 0.0}}], "at_the_boundary": [{"form": "in place of Al, 1.3 Å from the plane", "such_places_per_nm2": 9.11, "r²SCAN": {"site_without_the_guest": {"neighbours": "7 Ir at a mean 2.60 Å and 6 Al at a mean 2.94 Å", "Voronoi_volume_A3": 13.9}, "guest_off_that_site_A": 0.46, "guest_to_neighbours_A": {"Al": [2.34, 2.67, 2.67], "Ir": [2.6, 2.75, 2.75, 2.77, 2.78, 2.78, 2.99, 3.18]}, "guest_Voronoi_volume_A3": 14.5, "largest_move_of_the_host_A": 0.2, "guest_Bader_charge_e": -0.62, "guest_Hirshfeld_moment_muB": 0.46, "segregation_energy_eV": -1.27}, "PBEsol": {"guest_Hirshfeld_moment_muB": 0.0}, "RPBE": {"guest_Hirshfeld_moment_muB": 0.0}}, {"form": "in place of Al, on the plane (the roomiest site)", "such_places_per_nm2": 4.56, "r²SCAN": {"site_without_the_guest": {"neighbours": "8 Ir at a mean 2.65 Å and 6 Al at a mean 3.04 Å", "Voronoi_volume_A3": 14.3}, "guest_to_neighbours_A": {"Ir": [2.57, 2.66, 2.73, 2.74, 2.74, 2.76, 2.76, 2.79], "Al": [2.79, 2.8, 2.9, 2.91, 3.23, 3.25]}, "guest_Voronoi_volume_A3": 14.7, "largest_move_of_the_host_A": 0.27, "guest_Bader_charge_e": 0.06, "guest_Hirshfeld_moment_muB": 1.67, "segregation_energy_eV": -0.54}}, {"form": "in place of Al, 2.5 Å from the plane (the tightest site)", "such_places_per_nm2": 9.11, "r²SCAN": {"site_without_the_guest": {"neighbours": "8 Ir at a mean 2.60 Å and 6 Al at a mean 3.00 Å", "Voronoi_volume_A3": 13.5}, "guest_to_neighbours_A": {"Ir": [2.59, 2.59, 2.64, 2.65, 2.67, 2.71, 2.71, 2.76], "Al": [2.8, 2.81, 2.87, 3.07, 3.08, 3.08]}, "guest_Voronoi_volume_A3": 14.0, "largest_move_of_the_host_A": 0.18, "guest_Bader_charge_e": -0.04, "guest_Hirshfeld_moment_muB": 0.0, "segregation_energy_eV": -0.15}}], "lowest_form": {"segregation_energy_eV": {"r²SCAN": -1.27, "PBEsol": -1.15, "RPBE": -1.12}, "agreement": "The methods agree on the sign. In r²SCAN, PBEsol and RPBE the boundary binds the guest. They span 0.15 eV, or 12% of the largest."}, "cohesion": {"method": "The cell is parted at a cut whose work is within 3% of the least that was found for the clean boundary, by 13 Å of vacuum, with a dipole correction, and relaxed. The change in the work of separation is the guest's energy on the faces less that in its lowest form at the boundary (Rice and Wang's measure), so a positive one strengthens it and a negative one embrittles it. This is ideal brittle parting, with no plasticity, and it matters only as far as the guest gathers there. r²SCAN relaxed 3 of the potential's forms on the faces.", "lab_check": "Too few measurements could be compared to pass or fail our changes to cohesion in conducting compounds. r²SCAN had the right sign for 0 of 2 guests that mechanical tests find to strengthen NiAl's boundaries, or for 2 of 2 with the guest left where the cut finds it. No other compound was checked.", "with_the_guest_in_its_lowest_form_on_or_just_under_either_face": {"form": "in place of Al, 0.8 Å beneath the outermost plane of a face that ends in Al and Ir, though open to the vacuum", "r²SCAN": {"site_without_the_guest": {"neighbours": "7 Ir at a mean 2.62 Å and 5 Al at a mean 3.00 Å"}, "guest_to_neighbours_A": {"Ir": [2.48, 2.48, 2.55, 2.72, 2.82, 2.83, 2.92], "Al": [2.79, 2.79, 3.16, 3.17, 3.25]}, "largest_move_of_the_host_A": 0.06, "guest_Bader_charge_e": 0.22, "guest_Hirshfeld_moment_muB": 1.61, "change_in_work_function_eV": 0.08, "segregation_energy_eV": -1.21}, "PBEsol": {"guest_Hirshfeld_moment_muB": 1.01}, "RPBE": {"guest_Hirshfeld_moment_muB": 1.29}, "change_in_work_of_separation_eV_per_guest": {"r²SCAN": 0.07, "PBEsol": 0.26, "RPBE": 0.22}, "at_this_coverage": {"r²SCAN": {"J_m2": 0.01, "percent_of_the_clean_work": 0.3}}, "agreement": "The methods agree on the sign. In r²SCAN, PBEsol and RPBE it raises the work of separation of the boundary. They span 0.19 eV, or 73% of the largest."}, "with_the_guest_left_where_that_cut_finds_it": "the same form"}, "structure": {"about": "The lowest form at the boundary, relaxed in r²SCAN, in Å, from the guest outwards. The boundary is normal to z.", "cell": [[8.467, 5.185, 0.0], [-8.467, 5.185, 0.0], [0.0, 0.0, 24.784]], "atoms": "Ru 0.00 0.00 0.00; Al 0.00 -0.35 2.31; Ir 0.00 2.53 -0.56; Al 2.08 1.42 0.89; Al -2.08 1.42 0.88; Ir 2.25 -1.20 1.01; Ir -2.26 -1.21 1.01; Ir -0.01 -2.74 -0.42; Ir 2.10 0.77 -1.66; Ir -2.10 0.77 -1.66; Ir 0.00 -0.97 -2.82; Al 2.08 -1.81 -1.51; Al -2.09 -1.81 -1.52; Ir 0.00 2.26 2.24; Al 0.00 1.60 -2.85; Ir 0.00 -2.89 2.31; Ir 2.11 0.60 3.47; Ir -2.12 0.59 3.47; Al 4.21 -0.17 -0.41; Al -4.21 -0.17 -0.41; Al 2.13 3.34 -1.60; Al -2.13 3.34 -1.59; Al 2.12 -3.73 0.93; Al -2.12 -3.73 0.93; Al -2.13 -2.00 3.43; Al 2.13 -2.00 3.43; Al 0.00 -3.56 -2.80; Al 2.10 -0.13 -4.04; Al -2.11 -0.13 -4.04; Al 4.25 -0.27 2.27; Al -4.25 -0.27 2.27; Ir 0.00 -1.12 4.72; Al 0.00 1.47 4.66; Ir 4.22 2.43 -0.44; Ir -4.22 2.43 -0.44; Al 0.00 5.05 -0.41; Al 2.10 3.19 3.40; Al -2.11 3.19 3.40; Ir 0.00 4.23 -2.88; Ir 4.22 -1.00 -2.86; Ir -4.23 -1.00 -2.86; Ir 2.12 2.48 -4.09; Ir -2.13 2.48 -4.09; Ir 4.20 2.32 2.29; Ir -4.20 2.32 2.29; Ir 2.12 -2.72 -4.04; Ir -2.13 -2.72 -4.04; Al 4.22 1.59 -2.82; Al -4.23 1.59 -2.82; Ir 0.00 0.73 -5.28; Al 0.00 4.86 2.25; Al 0.00 -1.85 -5.23; Al 0.00 -3.72 4.67; Ir 0.00 4.06 4.68; Al 0.00 3.33 -5.28; Al 2.12 -0.23 5.89; Al -2.12 -0.23 5.89; Ir 4.24 -1.12 4.71; Ir -4.24 -1.12 4.71; Al 4.23 1.47 4.67; Al -4.23 1.47 4.67; Ir 6.32 -1.11 0.93; Ir -6.33 -1.11 0.93; Ir 6.34 0.73 -1.60; Ir -6.34 0.73 -1.60; Ir 2.11 2.36 5.91; Ir -2.11 2.36 5.91; Ir 4.23 0.73 -5.28; Ir -4.24 0.73 -5.28; Ir 2.12 -2.83 5.91; Ir -2.12 -2.83 5.91; Ir 0.00 -4.44 -5.28; Ir 2.11 -1.00 -6.49; Ir -2.12 -1.00 -6.49; Al 4.23 -1.86 -5.27; Al -4.23 -1.86 -5.27; Al 2.12 1.59 -6.51; Al -2.12 1.59 -6.51; Ir 0.00 0.64 7.13; Ir 6.34 0.59 3.46; Ir -6.35 0.59 3.46; Al 0.00 -1.95 7.13; Al 6.34 -0.12 -4.04; Al -6.35 -0.12 -4.05; Al 2.11 -3.59 -6.49; Al -2.12 -3.59 -6.49; Al 0.00 -0.14 -7.72; Al 0.00 3.23 7.12; Ir 0.00 2.45 -7.70; Ir 0.00 -2.73 -7.69; Ir 4.23 0.64 7.12; Ir -4.23 0.64 7.12; Ir 0.00 -4.55 7.12; Al 4.23 -1.95 7.12; Al -4.24 -1.95 7.12; Al 6.35 -0.24 5.89; Al -6.35 -0.24 5.89; Ir 2.11 -1.07 8.34; Ir -2.12 -1.07 8.34; Al 2.11 1.52 8.35; Al -2.12 1.52 8.35; Al 4.23 -0.14 -7.72; Al -4.24 -0.14 -7.72; Ir 4.23 2.45 -7.69; Ir -4.24 2.45 -7.69; Ir 6.35 -0.99 -6.50; Ir -6.35 -0.99 -6.50; Ir 2.11 0.72 -8.95; Ir -2.12 0.72 -8.95; Al 0.00 5.05 -7.72; Al 2.12 -3.67 8.35; Al -2.12 -3.67 8.35; Al 2.11 -1.88 -8.97; Al -2.12 -1.88 -8.97; Al 0.00 -0.19 9.57; Al 2.11 3.31 -8.97; Al -2.12 3.31 -8.97; Ir 0.00 2.40 9.54; Ir 0.00 -2.79 9.54; Ir 0.00 -1.01 -10.10; Al 0.00 1.59 -10.13; Al 4.23 -0.19 9.57; Al -4.24 -0.19 9.57; Ir 6.35 -1.07 8.34; Ir -6.35 -1.07 8.34; Ir 4.23 2.40 9.54; Ir -4.24 2.40 9.54; Al 0.00 -3.59 -10.13; Al 0.00 5.00 9.57; Ir 0.00 4.17 -10.10; Ir 6.35 0.72 -8.95; Ir 4.23 -1.01 -10.10; Ir -6.35 0.72 -8.95; Ir -4.24 -1.01 -10.10; Ir 2.11 0.69 10.79; Ir -2.12 0.69 10.79; Al 4.23 1.59 -10.13; Al -4.24 1.59 -10.13; Al 2.11 -1.91 10.82; Al -2.12 -1.91 10.82; Al 2.12 3.28 10.82; Al -2.12 3.28 10.82; Al 2.11 -0.12 -11.47; Al -2.12 -0.12 -11.47; Ir 2.11 2.47 -11.47; Ir -2.12 2.47 -11.47; Ir 2.11 -2.72 -11.47; Ir -2.12 -2.72 -11.47; Ir 0.00 -1.01 11.95; Al 0.00 1.59 11.98; Al 0.00 -3.59 11.98; Ir 6.35 0.69 10.79; Ir -6.35 0.69 10.80; Ir 0.00 4.17 11.95; Ir 4.23 -1.01 11.95; Ir -4.24 -1.01 11.95; Al 4.23 1.59 11.98; Al -4.24 1.59 11.98; Al 6.35 -0.12 -11.47; Al -6.35 -0.12 -11.47"}, "run_times": ["relaxations with the learned potential PET-MAD, which propose the guest's sites, 3 runs (128 to 160 atoms): 65 to 153 s each on 16 vCPUs (AMD EPYC, Intel Xeon).", "r²SCAN relaxation, 8 runs (128 to 160 atoms): 139 to 783 s each on 8 vCPUs (AMD EPYC, Intel Xeon).", "r²SCAN single point, with a search for lower electronic states, in the DFT code (128 atoms): 34 s on one H200.", "r²SCAN single point, with a search for lower electronic states, in the DFT code, 4 runs (128 to 160 atoms): 1,165 to 3,054 s each on 16 vCPUs (AMD EPYC, Intel Xeon).", "PBEsol stresses of the perfect crystal, for its lattice, in the DFT code (2 atoms): 8 s on 16 vCPUs (AMD EPYC).", "PBEsol single point, with a search for lower electronic states, in the DFT code, 3 runs (128 to 160 atoms): 130 to 373 s each on 16 vCPUs (AMD EPYC, Intel Xeon).", "RPBE stresses of the perfect crystal, for its lattice, in the DFT code (2 atoms): 8 s on 16 vCPUs (AMD EPYC).", "RPBE single point, with a search for lower electronic states, in the DFT code, 3 runs (128 to 160 atoms): 102 to 295 s each on 16 vCPUs (AMD EPYC, Intel Xeon).", "r²SCAN single point, with a search for lower electronic states, in the DFT code, 5 runs (160 atoms): 44 to 83 s each on one H100.", "r²SCAN relaxation, 6 runs (160 atoms): 13 to 26 s each on one H100.", "PBEsol single point, with a search for lower electronic states, in the DFT code, 2 runs (160 atoms): 24 to 26 s each on one H100.", "RPBE single point, with a search for lower electronic states, in the DFT code, 2 runs (160 atoms): 22 to 32 s each on one H100.", "r²SCAN relaxation (160 atoms): 16 s on one H200.", "PBEsol single point, with a search for lower electronic states, in the DFT code (160 atoms): 28 s on one H200.", "RPBE single point, with a search for lower electronic states, in the DFT code (160 atoms): 24 s on one H200."]}